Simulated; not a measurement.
{"formula": "YAlO3", "space_group": "Pnma", "property": "the elastic constants, and the bulk, shear and Young's moduli", "method": {"name": "small strains, starting from the crystal as relaxed in LDA", "program": "our DFT code", "run_in": "LDA", "as_run": ["Our DFT code strained the relaxed crystal, in LDA."], "in_general": "The cell is strained slightly along each independent direction, its atoms are relaxed, and the elastic constants are read from the stresses, in the ground state's own method and magnetic order. The moduli are Hill's means for a dense polycrystal at 0 K. They say how a perfect crystal gives at first, and nothing of when it yields or breaks. Our DFT code, VASP or ABINIT gives the forces and stresses, and our own scripts fit the constants to them. Outside our DFT code they also relax the atoms, and they correct VASP's stress for its cutoff."}, "notes": ["Our DFT code strained the relaxed crystal, in LDA."], "structure": {"cell": {"a": 5.276, "b": 7.292, "c": 5.116}, "sites": [["Y", "4c", 0.0552, 0.25, 0.487], ["Al", "4a", 0, 0, 0], ["O", "4c", 0.4781, 0.25, 0.5855], ["O", "8d", 0.2058, 0.5451, 0.7053]], "relaxed_in": "LDA", "starting_structure": "a calculated one from the Materials Project"}, "values": {"bulk_modulus_in_GPa": 217, "shear_modulus_in_GPa": 125, "Young's_modulus_in_GPa": 315}, "notes_on_the_results": {"notes": ["Elastic constants in GPa (atoms relaxed under strains of about 1%, x along a and y in the plane of a and b): C₁₁ = 321, C₁₂ = 143, C₁₃ = 146, C₂₂ = 373, C₂₃ = 153, C₃₃ = 390, C₄₄ = 145, C₅₅ = 110, C₆₆ = 170.", "A polycrystal, by Hill's mean: bulk modulus 217 GPa, shear modulus 125 GPa, Young's modulus 315 GPa, Poisson's ratio 0.26."]}, "run_times": {"this_calculation": ["Our DFT code, LDA relaxation in a fixed cell for the elastic constants, 6 runs (20 atoms, 96 k-points, 4 steps): 6 to 18 s each on 16 vCPUs, summing to 56 s.", "Our DFT code, LDA relaxation in a fixed cell for the elastic constants (20 atoms, 96 k-points, 3 steps): 8 s on 4 vCPUs (Intel Xeon).", "Together these used 15 vCPU-minutes."]}}